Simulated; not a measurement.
{"formula": "Ca2Mg2GeSi", "space_group": "P-6m2", "property": "electric field gradients and quadrupole couplings", "method": {"name": "r²SCAN", "program": "dft", "known_error": "In our tests on 74 crystals, 83 quadrupole couplings of various elements lay typically 10% from the measured ones, and within 25% four times in five, though small ones can be far off."}, "notes": ["The gradients are for atoms at rest. Vzz is the tensor's principal value of largest size. A coupling is the size of eQVzz/h, for the isotope's tabulated quadrupole moment Q (Stone, IAEA, INDC(NDS)-0833, 2021). A site's number counts its element's sites in the structure's order."], "caution": "Some of these results are doubtful; see the notes after them.", "structure": {"cell": {"a": 4.59, "c": 7.608}, "sites": [["Ca", "2g", 0, 0, 0.2491], ["Mg", "1c", "1/3", "2/3", 0], ["Mg", "1f", "2/3", "1/3", 0.5], ["Ge", "1d", "1/3", "2/3", 0.5], ["Si", "1e", "2/3", "1/3", 0]], "relaxed_in": "r²SCAN", "starting_structure": "a calculated one from the Open Quantum Materials Database"}, "values": {"sites": {"Ca": {"Vzz_1e21_V_per_m2": -0.12, "asymmetry": 0.0, "isotope": "43Ca", "quadrupole_coupling_size_MHz": 0.123, "highest_NQR_line_MHz": 0.026}, "Mg1": {"Vzz_1e21_V_per_m2": 3.17, "asymmetry": 0.0, "Vzz_axis": "along c", "isotope": "25Mg", "quadrupole_coupling_size_MHz": 15.3, "highest_NQR_line_MHz": 4.58}, "Mg2": {"Vzz_1e21_V_per_m2": 3.06, "asymmetry": 0.0, "Vzz_axis": "along c", "isotope": "25Mg", "quadrupole_coupling_size_MHz": 14.7, "highest_NQR_line_MHz": 4.42}, "Ge": {"Vzz_1e21_V_per_m2": 3.55, "asymmetry": 0.0, "isotope": "73Ge", "quadrupole_coupling_size_MHz": 16.8, "highest_NQR_line_MHz": 2.8}, "Si": {"Vzz_1e21_V_per_m2": 1.27, "asymmetry": 0.0}}}, "ground_state": {"method": "r²SCAN", "program": "dft", "energy_above_hull_meV_per_atom": 96, "magnetic_order": "none"}, "notes_on_the_results": {"notes": ["At Ca, Ge and Si, a coarser mesh of k-points may change the gradient by up to a quarter, or by 0.04 × 10²¹ V/m² where it is small."]}, "run_times": {"this_property": ["r²SCAN single point with electric field gradients (6 atoms, 3,564 k-points): 5 s on 16 vCPUs (AMD EPYC).", "r²SCAN single point with electric field gradients (6 atoms, 1,764 k-points): 20 s on 4 vCPUs (Intel Xeon).", "Together these used 2.7 vCPU-minutes."]}}